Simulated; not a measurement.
{"formula": "HgCd2S3", "space_group": "Cc", "property": "dielectric response", "method": {"name": "r²SCAN perturbation theory for the field, and r²SCAN+rVV10 finite displacements for the vibrations, at 0 K", "program": "dft", "known_error": "In our tests against measurements, in r²SCAN, electronic permittivities of main-group and closed-shell compounds were typically 4% too high (65 crystals), and static ones under 20 were 4% off (85, mostly measured at room temperature)."}, "notes": ["In our tests on crystals that have gaps under 1.5 eV and no Pb or Bi, the electronic permittivity was up to 40% off.", "The indices and the reflectance, at normal incidence, hold well below the gap and above the vibrations, and the polarisability is by Clausius and Mossotti's relation. A single permittivity is a mean over directions, and the single index and the reflectance follow from the mean electronic permittivity. The principal indices are listed lowest first, and the birefringence is their spread.", "Tensors have x along a and y in the plane of a and b, and a Born tensor is that of the atom at its site's listed position, with a row for each direction of the field. An element's sites are numbered in the structure's order.", "The listed frequencies are harmonic, at Γ and transverse, with each degenerate set given once. Stability away from Γ wasn't calculated.", "The static permittivity is for a cell that keeps its shape, so it leaves out any part from a piezoelectric strain.", "The values leave out spin–orbit coupling.", "The remaining notes are on the crystal's structure and ground state.", "Without spin–orbit coupling, a narrow gap in r²SCAN+rVV10 of a compound of Sb, Te, Hg or Tl can be too wide as well as too narrow."], "caution": "Some of these results are doubtful; see the notes after them.", "structure": {"cell": {"a": 7.182, "b": 12.436, "c": 7.188, "beta": 109.53}, "sites": [["Hg", "4a", 0, 0.0841, 0], ["Cd", "4a", 0.0001, 0.25, 0.5002], ["Cd", "4a", 0.4985, 0.0829, 0.5002], ["S", "4a", 0.3729, 0.4159, 0.123], ["S", "4a", 0.3739, 0.2483, 0.6266], ["S", "4a", 0.3774, 0.0837, 0.1266]], "relaxed_in": "r²SCAN+rVV10", "starting_structure": "a calculated one from the Alexandria database"}, "values": {"static_permittivity": 12.1, "electronic_permittivity": 6.55, "ionic_permittivity": 5.53, "refractive_index": 2.56, "principal_refractive_indices": [2.554, 2.556, 2.565], "birefringence": 0.011, "reflectance_below_the_gap": 0.192, "electronic_polarisability_Å3_per_formula_unit": 23.4, "static_permittivity_tensor": [[11.9, 0, -0.3], [0, 11.8, 0], [-0.3, 0, 12.5]], "electronic_permittivity_tensor": [[6.54, 0, -0.01], [0, 6.52, 0], [-0.01, 0, 6.58]], "born_charges_e": [{"site": "Hg", "mean": 2.63, "tensor": [[2.6, 0.01, -0.04], [0.01, 2.59, 0.1], [-0.05, -0.11, 2.69]]}, {"site": "Cd1", "mean": 2.24, "tensor": [[2.26, -0.12, -0.05], [0.16, 2.25, 0.12], [-0.05, -0.12, 2.22]]}, {"site": "Cd2", "mean": 2.24, "tensor": [[2.24, 0.13, 0.08], [-0.14, 2.26, 0], [0.1, 0.01, 2.22]]}, {"site": "S1", "mean": -2.42, "tensor": [[-2.36, -0.04, 0.02], [-0.04, -2.37, 0.03], [0.02, 0.03, -2.54]]}, {"site": "S2", "mean": -2.34, "tensor": [[-2.32, -0.08, 0.06], [-0.06, -2.41, 0.06], [0.06, 0.03, -2.29]]}, {"site": "S3", "mean": -2.35, "tensor": [[-2.42, -0.03, -0.07], [-0.01, -2.32, 0.02], [-0.08, 0.02, -2.3]]}], "infrared_active_frequencies_cm-1": [25, 27, 34, 35, 41, 47, 53, 57, 63, 65, 112, 117, 124, 124, 130, 211, 214, 214, 239, 241, 255, 262, 267, 267, 273, 274, 279, 280, 292, 292, 293, 294, 299], "permittivity_that_each_adds": [0.0, 0.11, 0.03, 0.36, 0.17, 0.06, 0.16, 0.02, 0.05, 0.0, 0.01, 0.03, 0.01, 0.0, 0.0, 1.44, 1.46, 1.47, 0.0, 0.01, 0.0, 0.07, 0.01, 0.03, 0.01, 0.0, 0.0, 0.0, 0.0, 0.0, 0.01, 0.0, 0.0], "other_optical_frequencies_cm-1": [], "highest_polar_longitudinal_frequency_cm-1": 299}, "ground_state": {"method": "r²SCAN+rVV10", "program": "dft", "energy_above_hull_meV_per_atom": 18, "magnetic_order": "none"}, "notes_on_the_results": {"notes": ["The least direct gap is only 0.89 eV in r²SCAN+rVV10, whose gaps are usually too narrow, so the electronic permittivity and the figures that grow with it may be too large. In our tests r²SCAN's ε∞ was 7% above measurement in GaAs, but 29% in Cu₂O, whose band edge has d states.", "Of the 5.53 that the ions add to the mean permittivity, 1.47 comes from the vibration at 214 cm⁻¹ (kinetic energy 79% S and 18% Cd), 1.46 from that at 214 cm⁻¹ (80% S and 17% Cd) and 1.44 from that at 211 cm⁻¹ (83% S and 13% Cd). The lowest vibration that adds 0.1 or more is at 27 cm⁻¹ (68% Hg and 23% Cd), and adds 0.11. The polar vibrations' mean frequency, weighted by what each adds and taken over inverse squares, is 84 cm⁻¹.", "The lowest optical vibration's kinetic energy is 76% Hg and 15% Cd, and the highest one's 97% S."]}, "run_times": {"this_property": ["r²SCAN+rVV10 finite-difference Γ-point phonons with their ground state (12 atoms, 84 k-points): 3.2 min on 16 vCPUs (AMD EPYC).", "r²SCAN DFPT permittivity and Born charges with their ground state (12 atoms, 84 k-points, 288-point k-mesh for the density and further k-points of its own for the field's response): 4.7 min on 16 vCPUs (AMD EPYC).", "Together these used 2.1 vCPU-hours."]}}